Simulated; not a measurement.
{"formula": "C9H19Br2N3O5Pt", "space_group": "P-1", "property": "orbital make-up of the electronic states", "method": {"name": "r²SCAN+rVV10, with Löwdin's projections of the states", "program": "our DFT code", "known_error": "In our tests on 61 crystals, our DFT code and VASP agreed within 0.05 eV on a centre and 1 point on a share nine times in ten, but another choice of orbitals often changes a share by 10 to 60% of itself, and typically moves a centre by 0.1 eV, or by 0.3 for an early metal's d and 0.7 for a metal's p."}, "notes": ["Our DFT code projects the states on free atoms' orbitals, made orthogonal by Löwdin's method, and our own script averages over energy, so counts and shares are approximate.", "A shell's centre is the mean energy of the middle 80% of its filled states, over all its element's atoms, and its marks are the means around their 10% and 90% points. Its count includes its share of the bonds, so a formally empty shell has one too.", "What a shell has below the lowest energy that is counted, as in the 2s bands of N, O and F, is left out, so its count can be short.", "Energies are from the valence-band top, and states are counted down to −12 eV. A shell may have gaps between its marks, so its centre is a mean and needn't be a level. Weight in a distant band can pull a mark far out, and the centre too.", "The shares of the highest filled and the lowest empty state are means over any states that are degenerate with them. Those within 0.3 eV can differ, since a flatter band nearby can outweigh that state.", "The rest of the states lies in shells that aren't named, such as most elements' outer s, or in no orbital, as between the atoms. Most metals' empty p shells aren't projected on, so their neighbours' counts and shares take in part of that weight.", "These states are calculated without spin–orbit coupling, which would split Br 4p and Pt 5d.", "The remaining notes are on the crystal's structure and ground state.", "In a crystal of molecules, the gap in r²SCAN+rVV10 was typically 35 to 45% narrower than by G₀W₀ in our tests."], "structure": {"cell": {"a": 8.12, "b": 9.309, "c": 11.328, "alpha": 107.24, "beta": 108.25, "gamma": 94.61}, "sites": [["N", "2i", 0.0452, 0.2464, 0.2539], ["N", "2i", 0.1048, 0.8441, 0.3288], ["N", "2i", 0.2467, 0.9378, 0.9959], ["H", "2i", 0.014, 0.2253, 0.5511], ["H", "2i", 0.0246, 0.3717, 0.6976], ["H", "2i", 0.0645, 0.1366, 0.2462], ["H", "2i", 0.0767, 0.2722, 0.8562], ["H", "2i", 0.0922, 0.3167, 0.3513], ["H", "2i", 0.1174, 0.2849, 0.2055], ["H", "2i", 0.1757, 0.6994, 0.4394], ["H", "2i", 0.1658, 0.916, 0.0453], ["H", "2i", 0.1812, 0.0601, 0.4783], ["H", "2i", 0.2223, 0.0362, 0.9763], ["H", "2i", 0.2592, 0.5232, 0.2337], ["H", "2i", 0.292, 0.0331, 0.3626], ["H", "2i", 0.303, 0.3581, 0.7937], ["H", "2i", 0.3423, 0.9424, 0.4847], ["H", "2i", 0.3749, 0.9604, 0.0587], ["H", "2i", 0.3858, 0.7734, 0.2347], ["H", "2i", 0.4028, 0.5773, 0.4024], ["H", "2i", 0.4235, 0.2117, 0.6276], ["H", "2i", 0.4794, 0.5718, 0.0885], ["Pt", "2i", 0.2174, 0.757, 0.8314], ["C", "2i", 0.0203, 0.8338, 0.2046], ["C", "2i", 0.0573, 0.7302, 0.3827], ["C", "2i", 0.2378, 0.9781, 0.4185], ["C", "2i", 0.3066, 0.5124, 0.6383], ["C", "2i", 0.3944, 0.5685, 0.3027], ["C", "2i", 0.4333, 0.32, 0.1441], ["C", "2i", 0.4403, 0.3947, 0.8072], ["C", "2i", 0.4784, 0.5249, 0.7495], ["C", "2i", 0.4768, 0.7099, 0.2817], ["O", "2i", 0.0481, 0.9348, 0.1579], ["O", "2i", 0.1843, 0.5852, 0.6635], ["O", "2i", 0.2767, 0.4221, 0.5267], ["O", "2i", 0.2723, 0.2765, 0.1061], ["O", "2i", 0.477, 0.764, 0.9167], ["Br", "2i", 0.1384, 0.5872, 0.9438], ["Br", "2i", 0.3044, 0.9424, 0.7331]], "relaxed_in": "r²SCAN+rVV10", "starting_structure": "a measured one from the Crystallography Open Database"}, "values": {"filled_shells": {"N 2p": {"electrons_per_atom": 3.8, "centre_eV": -5.7, "lower_mark_eV": -7.6, "upper_mark_eV": -1.3}, "H 1s": {"electrons_per_atom": 0.6, "centre_eV": -5.25, "lower_mark_eV": -8.8, "upper_mark_eV": -1.6}, "Pt 5d": {"electrons_per_atom": 8.0, "centre_eV": -3.19, "lower_mark_eV": -6.8, "upper_mark_eV": -0.5}, "C 2p": {"electrons_per_atom": 2.6, "centre_eV": -4.46, "lower_mark_eV": -8.1, "upper_mark_eV": -1.4}, "O 2p": {"electrons_per_atom": 4.7, "centre_eV": -3.04, "lower_mark_eV": -7.4, "upper_mark_eV": -0.4}, "Br 4p": {"electrons_per_atom": 5.4, "centre_eV": -1.17, "lower_mark_eV": -3.9, "upper_mark_eV": -0.1}}, "shares_within_0.3_eV_of_the_valence_band_top_percent": {"Br 4p": 36, "O 2p": 33, "Pt 5d": 12, "N 2p": 8, "C 2p": 7, "H 1s": 3, "the rest": 2}, "shares_within_0.3_eV_of_the_conduction_band_bottom_percent": {"Br 4p": 43, "Pt 5d": 37, "N 2p": 6, "O 2p": 5, "C 2p": 1, "H 1s": 1, "the rest": 8}, "shares_of_the_highest_filled_state_percent": {"Br 4p": 48, "O 2p": 24, "Pt 5d": 16, "C 2p": 5, "N 2p": 4, "H 1s": 2, "the rest": 1}, "shares_of_the_lowest_empty_state_percent": {"Br 4p": 43, "Pt 5d": 37, "N 2p": 5, "O 2p": 5, "C 2p": 1, "H 1s": 1, "the rest": 8}}, "ground_state": {"method": "r²SCAN+rVV10", "program": "our DFT code", "energy_above_hull_meV_per_atom": 195, "magnetic_order": "none"}, "run_times": {"this_property": ["Our DFT code, r²SCAN+rVV10 single point with density of states (78 atoms, 36 k-points, 336-point k-mesh for the density of states): 7.9 min on 16 vCPUs (Intel Xeon)."]}}